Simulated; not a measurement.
{"fragment": "CH3CH(CH3)CH3", "formula": "C4H10", "face": "θ-CuAl₂(001)", "about": "Part of a network of reactions for the thermal atomic layer deposition of CuAl2 on itself. The slab was cut from the crystal at rev-vdW-DF2's lattice (a = 6.044, c = 4.870 Å), and is 7.1 Å thick, with its lowest 55% of atoms held and Al outermost. In rev-vdW-DF2 it had the lowest surface energy of 29 endings of 9 low-index faces that aren't polar, each in its smallest cell, at chemical potentials midway between those of the film's equilibria with its two neighbouring solids. In rev-vdW-DF2's tests of this slab with Cl, CO and an adatom, a finer k-mesh than the energies' moved an energy of adsorption by up to 0.07 eV (5.8%), a wider cell (where the site was the same) by 0.02 eV (1.8%), and more held layers by 0.10 eV (8.0%), where the percentages are of those energies' mean size. The film is taken to be this form of the crystal, though it may grow in another, or be amorphous.", "method": "Plane-wave PAW DFT. rev-vdW-DF2 made the structures and vibrations, from starts that learned potentials proposed, and r²SCAN+rVV10, optB88-vdW and RPBE are single points on those structures. optB88-vdW is close kin to rev-vdW-DF2, so their agreement shows little, and RPBE has no dispersion, so it binds large fragments too weakly. A star marks what is adsorbed. Each fragment is alone in its cell on a clean face, where a film that grows is crowded and rough. Energies are electronic, with no zero-point energy unless they say so. The slab is Al64Cu24, with its lowest 48 atoms held, in a cell of 1.46 nm² by 25 Å, with a dipole correction. Its k-mesh is 3×3 for structures and 3×3 for energies, which are extrapolated from a Gaussian smearing of 0.2 eV. Each energy had a search for lower electronic states. rev-vdW-DF2's also tested for a magnet, and the other methods have spin only where it found one. Free molecules and solids were relaxed in rev-vdW-DF2 too, in cells and meshes of their own, and each method has one cutoff for them and the slab. Atoms count as bonded within 1.22 times the sum of their covalent radii plus 0.1 Å, and hollows of different stacking aren't told apart. Wavenumbers are with the slab held still, so by the reduced mass the stretch of a bond to one of its atoms is too low, by up to about half where that atom is much the lighter.", "search": "The learned potential PET-MAD relaxed 112 starts, which were made by docking it at random sites. It then tried 64 changes to the lowest. Another learned potential relaxed 144 more starts. DFT relaxed 5 of the proposed structures.", "known_errors": ["Against 9 binding energies of H, O and small molecules on Ru, Rh and Ir, derived from measurements, the mean absolute error was 0.33 eV (29% of the mean size) in rev-vdW-DF2, 0.49 (43%) in r²SCAN+rVV10, 0.33 (29%) in optB88-vdW and 0.29 (25%) in RPBE. In rev-vdW-DF2, all of them were too strong. RPBE's error is mostly that of NH₃ and two alkanes, which it binds too weakly or not at all. In rev-vdW-DF2, 7 differences between them of over 0.2 eV (0.61 on average) were 25% off, and 100% had the right sign. So rev-vdW-DF2 missed our pass mark (0.2 eV and 25%, with differences under 50% off and 85% right in sign). Trends between faces are barely tested. No measured case had a halogen, a precursor or a large ligand, or was on Mo or a compound.", "A random 75 early fragments were searched again, about three times as hard and from another seed. In rev-vdW-DF2 that found a state over 0.1 eV lower (3% of a mean formation energy) in 6 of them, by at most 0.8 eV. The larger ones among them had had about 50 to 65 starts on PET-MAD, where later ones have 112."], "adsorption_energy_eV": {"reaction": "CH3CH(CH3)CH3(g) → CH3CH(CH3)CH3*", "rev-vdW-DF2": -0.35, "r²SCAN+rVV10": -0.33, "optB88-vdW": -0.43, "RPBE": 0.15, "range": "0.58 eV, 184% of their mean size (0.10 eV without RPBE)", "signs": "differ, but only by RPBE's"}, "formation_energy_eV": {"reaction": "4 CH4(g) → CH3CH(CH3)CH3* + 3 H2(g)", "rev-vdW-DF2": 1.54, "r²SCAN+rVV10": 1.82, "optB88-vdW": 1.47, "RPBE": 2.51, "range": "1.04 eV, 57% of their mean size (0.35 eV without RPBE)", "signs": "agree"}, "desorption": {"about": "Whole, by detailed balance with an ideal gas, assuming that every collision sticks with no barrier, on 15 sites a nm². It may react sooner. The adsorbate's atoms vibrate harmonically on a rigid slab, with imaginary modes and those under 50 cm⁻¹ raised to that, which understates the entropy of what is loosely bound.", "°C": [200, 300, 400], "rev-vdW-DF2_zero_point_change_on_adsorbing_eV": -0.0, "free_energy_of_adsorption_at_10_Pa_eV": {"rev-vdW-DF2": [0.73, 0.94, 1.15], "r²SCAN+rVV10": [0.75, 0.96, 1.17], "optB88-vdW": [0.65, 0.86, 1.07]}, "log10_rate_constant_per_s": {"rev-vdW-DF2": [11.8, 12.3, 12.6], "r²SCAN+rVV10": [12.0, 12.4, 12.7], "optB88-vdW": [10.9, 11.6, 12.0], "range": [1.1, 0.8, 0.7]}, "unbound_at_this_structure_or_too_weakly_bound_for_a_rate_in": ["RPBE"]}, "in_rev-vdW-DF2": {"bonded": "no bond to the slab", "bonds_to_the_slab_Å": "none, and the nearest contact is 2.42 Å", "own_bonds_Å": {"C1–C5": 1.53, "C5–C7": 1.53, "C5–C11": 1.53}, "bader_charge_e": -0.08, "bader_charges_e": {"C1": 0.02, "C5": 0.08, "C7": 0.02, "C11": 0.02}, "work_function_eV": {"clean": 4.06, "with_it": 3.94}, "largest_move_of_a_slab_atom_Å": 0.05, "wavenumbers_cm-1": "17 32 39 57 63 80 217 256 258 358 359 427 784 887 889 927 953 954 1152 1155 1168 1279 1285 1346 1346 1374 1424 1428 1430 1449 1449 1458 2730 2916 2919 2925 2983 2984 2986 2988 2990 2991", "structure_Å": "C1 0.00 0.00 3.72; H2 0.07 0.09 4.82; H3 0.99 -0.31 3.35; H4 -0.22 1.00 3.31; C5 -1.08 -1.01 3.33; H6 -1.10 -1.06 2.22; C7 -0.75 -2.41 3.83; H8 0.23 -2.75 3.47; H9 -1.51 -3.14 3.50; H10 -0.73 -2.43 4.94; C11 -2.47 -0.55 3.79; H12 -2.51 -0.49 4.89; H13 -3.25 -1.26 3.46; H14 -2.72 0.44 3.38"}, "run_times": ["a search for a fragment's poses with the learned potential PET-MAD (102 atoms): 630 s on 16 vCPUs (AMD EPYC).", "relaxations with a learned potential, and not DFT (102 atoms): 18 s on one shared H100.", "rev-vdW-DF2 relaxation of a slab, 6 runs (88 to 102 atoms): 45 to 455 s each on 16 vCPUs (AMD EPYC, Intel Xeon).", "rev-vdW-DF2 single point on a slab, with a search for lower electronic states, 3 runs (88 to 102 atoms): 29 to 392 s each on 16 vCPUs (AMD EPYC, Intel Xeon).", "r²SCAN+rVV10 single point on a slab, with a search for lower electronic states, 2 runs (88 to 102 atoms): 112 to 535 s each on 16 vCPUs (AMD EPYC, Intel Xeon).", "optB88-vdW single point on a slab, with a search for lower electronic states, 2 runs (88 to 102 atoms): 32 to 74 s each on 16 vCPUs (AMD EPYC).", "RPBE single point on a slab, with a search for lower electronic states, 2 runs (88 to 102 atoms): 34 to 87 s each on 16 vCPUs (AMD EPYC, Intel Xeon).", "rev-vdW-DF2 force constants of an adsorbate by finite differences in the DFT code, 3 runs (102 atoms): 679 to 1,778 s each on 16 vCPUs (AMD EPYC, Intel Xeon)."]}